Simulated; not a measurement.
{"formula": "Ta4WGeB2", "space_group": "I4/mcm", "property": "plasma frequency and Fermi velocity", "method": {"name": "r²SCAN", "program": "The DFT code and BoltzTraP2 26.3.1", "known_error": "In our tests on 28 metals, its plasma frequencies missed the measured ones by 13% in the median and were mostly too high, most of all in the magnets Fe and FeSn, at 1.7 and 2.6 times the measured."}, "notes": ["BoltzTraP2 interpolated the bands from 625 irreducible k-points. The sums over the Fermi surface are at 300 K, without spin–orbit coupling. The plasma frequency is Drude's, unscreened. All electrons are taken to have one mean free path λ, which isn't calculated. Correlations that make electrons heavier are left out."], "values": {"plasma_frequency_eV": 3.39, "rms_fermi_velocity_1e5_m_per_s": 5.19, "resistivity_times_mean_free_path_1e-16_ohm_m2": 24.3, "lowest_plasma_frequency_eV": 3.34, "highest_plasma_frequency_eV": 3.49, "resistivity_times_mean_free_path_along_best_axis_1e-16_ohm_m2": 23.6, "resistivity_times_mean_free_path_along_worst_axis_1e-16_ohm_m2": 24.6}, "structure": {"cell": {"a": 6.185, "c": 11.596}, "sites": [["Ta", "16l", 0.166, 0.666, 0.1378], ["W", "4c", 0, 0, 0], ["Ge", "4a", 0, 0, 0.25], ["B", "8h", 0.3786, 0.8786, 0]], "relaxed_in": "r²SCAN", "starting_structure": "a calculated one, made by putting other elements into a structure from the Materials Project or the Crystallography Open Database and relaxing it with the learned potential PET-OMat"}, "ground_state": {"method": "r²SCAN", "program": "dft", "energy_above_hull_meV_per_atom": 0, "magnetic_order": "none"}, "notes_on_the_results": {"notes": ["The plasma frequency is 3.34 eV in the ab plane and 3.49 along c, with a root mean square of 3.39. On their own k-mesh, these sums have 0.23 states per eV and atom at the Fermi level.", "The resistivity times λ is 24.6 × 10⁻¹⁶ Ω m² in the ab plane and 23.6 along c, with a harmonic mean of 24.3."]}, "run_times": {"this_property": ["r²SCAN single point with band energies, 7 runs (16 atoms, 200 k-points): from 8 s (bands at 46 k-points) to 34 s (bands at 625 k-points) on 16 vCPUs (AMD EPYC), summing to 2.5 min.", "BoltzTraP2, band interpolation and Boltzmann transport, 4 runs (16 atoms, 6 bands): from 5 s (46 irreducible k-points) to 11 s (625 irreducible k-points) on 4 vCPUs (Intel Xeon), summing to 30 s.", "Together these used 43 vCPU-minutes."]}}